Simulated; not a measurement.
{"formula": "ScPd3Al2", "space_group": "P4/mmm", "property": "plasma frequency and Fermi velocity", "method": {"name": "r²SCAN", "program": "The DFT code and BoltzTraP2 26.3.1", "known_error": "In our tests on 28 metals, its plasma frequencies missed the measured ones by 13% in the median and were mostly too high, most of all in the magnets Fe and FeSn, at 1.7 and 2.6 times the measured."}, "notes": ["BoltzTraP2 interpolated the bands from 528 irreducible k-points. The sums over the Fermi surface are at 300 K, without spin–orbit coupling. The plasma frequency is Drude's, unscreened. All electrons are taken to have one mean free path λ, which isn't calculated. Correlations that make electrons heavier are left out."], "structure": {"cell": {"a": 3.06, "c": 9.84}, "sites": [["Sc", "1a", 0, 0, 0], ["Pd", "1d", 0.5, 0.5, 0.5], ["Pd", "2h", 0.5, 0.5, 0.1968], ["Al", "2g", 0, 0, 0.3431]], "relaxed_in": "r²SCAN", "starting_structure": "a calculated one from the Alexandria database"}, "values": {"plasma_frequency_eV": 5.79, "rms_fermi_velocity_1e5_m_per_s": 6.69, "resistivity_times_mean_free_path_1e-16_ohm_m2": 10.9, "lowest_plasma_frequency_eV": 4.41, "highest_plasma_frequency_eV": 6.37, "resistivity_times_mean_free_path_along_best_axis_1e-16_ohm_m2": 8.77, "resistivity_times_mean_free_path_along_worst_axis_1e-16_ohm_m2": 21.1}, "ground_state": {"method": "r²SCAN", "program": "dft", "energy_above_hull_meV_per_atom": 50, "magnetic_order": "none"}, "notes_on_the_results": {"notes": ["The plasma frequency is 6.37 eV in the ab plane and 4.41 along c, with a root mean square of 5.79. On their own k-mesh, these sums have 0.44 states per eV and atom at the Fermi level.", "The resistivity times λ is 8.77 × 10⁻¹⁶ Ω m² in the ab plane and 21.1 along c, with a harmonic mean of 10.9."]}, "run_times": {"this_property": ["r²SCAN single point with band energies, 4 runs (6 atoms, 486 k-points): from 10 s (bands at 90 k-points) to 22 s (bands at 320 k-points) on 4 vCPUs (AMD EPYC), summing to 69 s.", "r²SCAN single point with band energies (6 atoms, 486 k-points, bands at 528 k-points): 9 s on 16 vCPUs (AMD EPYC).", "BoltzTraP2, band interpolation and Boltzmann transport, 3 runs (6 atoms): from 10 s (4 bands, 90 irreducible k-points) to 12 s (5 bands, 528 irreducible k-points) on 4 vCPUs (Intel Xeon), summing to 32 s.", "Together these used 9.1 vCPU-minutes."]}}